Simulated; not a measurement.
{"what": "Modifying a surface, as before an etch: added H, on bare Ru(0001)", "coverage": "1 H atom in the cell, which is 1.3 per nm², or 1/12 for each (1×1) cell of the unreconstructed face", "series": "The coverage changes, through 1, 3, 4, 6, 9, 12 and 18 in the cell.", "method": "Plane-wave PAW DFT in our DFT code, with a smooth cutoff centred on 570 eV, a shifted 4×4 mesh, a dipole correction, and Gaussian smearing of 0.2 eV, extrapolated to zero. Slabs and gases were relaxed in r²SCAN+rVV10. RPBE and rev-vdW-DF2 are single points on the r²SCAN+rVV10 structures and lattice, and of those only rev-vdW-DF2 has dispersion. The cell keeps the untreated lattice, so a modified layer can be strained. Energies have no zero-point, thermal or spin–orbit terms, and none is a barrier. Each slab's energy had a search for lower electronic states, spin-polarised ones included. Each gas is the lowest of a few shapes, in each functional's own lowest spin, which needn't be the measured ground state.", "starting_surface": "Ru₆₀, over 75.6 Å². The slab was cut from the bulk crystal, with 5 atomic layers. The lowest 2 are held at the bulk's places.", "search": "Basin hopping with short anneals, on the learned potentials PET-MAD-XS and PET-MAD-S (1.6), which have no spin, tried 7,516 structures, with the added atoms on the surface, in its bonds and beneath it. The lowest structures with other added elements were also tried here, first on a learned potential. The surface's own atoms could move, but none was added or lost. A structure didn't count if a molecule had come off (but for a hydride that hydrogen bonds hold), if two like added atoms had bonded, if one lay among the held atoms, or if it stood over 6 Å above the starting top. DFT calculated 4 of them and relaxed 3, with PET-MAD-S choosing the optimiser's steps. DFT ranked them without spin, apart from the few that had a search for lower states. The lowest in this cell needn't be the real surface's form, nor one that it can reach.", "known_errors": "This kind's check against measurements passed for structures, and missed for energies and levels. In r²SCAN+rVV10, 25 bond lengths of adatoms on metals, Si and Ge were off by a mean 1.3% (0.03 Å), and the commonest site was right in all 30 layers, though for I on Ni(100) the lowest structure was a rebuilt one, and not the measured overlayer. It overbound H, O, Cl and I on metals by a mean 12% of the bond to the free atom (0.41 eV in 14 cases, against a mark of 8%), and by 28% in the four with a halogen. On those 14, rev-vdW-DF2 erred by 12% and RPBE by 5%. They take the lowest calculated coverage, which can be below the measured one. In r²SCAN+rVV10, eight changes of a work function, ionisation energy or electron affinity were off by a mean 38% (0.51 eV, against a mark of 25%), and 11 of 12 measured signs were right. The largest error was 87% (2.6 eV), for O on diamond, where the search found a rebuilt layer that the real surface needn't have. Against nine measured enthalpies of reactions among main-group gases, the bare electronic energies were off by a mean 2% (0.16 eV) in r²SCAN+rVV10, 8% in RPBE, 5% in rev-vdW-DF2 and 2% in HSE06. Against four of tungsten's fluorides, which also lack spin–orbit coupling, r²SCAN+rVV10 overbound by a mean 7% (0.9 eV). Removal energies haven't been checked against measurements, and aren't etch rates. They can jump by several eV between coverages, with how well the hole heals. Of about 1,600 whose remaining atoms another calculation also reached, a fifth were over 10% lower with the rest in its lowest known form. RPBE's removal energies can be far below the others'. In one test each on Si, TiN and HfO₂, relaxing the slabs in RPBE at its own volume raised them by 1, 5 and 19% (up to 0.65 eV), which closed under a fifth of that difference. A second search, twice as hard and from another seed, ended over 0.05 eV a cell above or below the first in 3 of 78 plain overlayers, and in 33 of 76 rebuilt layers. Those 33 differed by a median 3% of the mean reaction energy (0.04 eV), and four by over 10%. On the same structures and one k-point, VASP differed from our DFT code by a mean 0.7% in both 173 reaction energies (0.01 eV) and 100 removal energies (0.03 eV). We relaxed two coverages of N on this face again in r²SCAN+rVV10, on a slab with two more free layers. That raised their mean energies from N₂ by 7 and 18% (0.10 and 0.03 eV), and moved their changes of the work function by under 10%.", "lowest_structure_in_r²SCAN+rVV10": "The added atoms lie on the surface, and break none of its back bonds.", "reaction_energies_eV (negative is downhill)": [{"reaction": "1/2 H₂(g) → H(surface)", "mean_from_the_starting_surface": {"r²SCAN+rVV10": -0.71, "RPBE": -0.44, "rev-vdW-DF2": -0.59}, "methods_on_its_sign": "they agree"}, {"reaction": "H(g) → H(surface)", "mean_from_the_starting_surface": {"r²SCAN+rVV10": -3.04, "RPBE": -2.73, "rev-vdW-DF2": -3.02}, "methods_on_its_sign": "they agree"}], "taking_off_an_atom": {"about": "The energy to take one atom of the surface into the gas, alone or with ligands from within 5 Å. PET-MAD-S ranked up to 12 unlike atoms that have enough within that reach, mostly with only their own and the nearest others, and DFT relaxed what the easiest of those left behind. That had no further search, so each value is an upper bound on its reaction's energy in this cell. A lone atom was taken from a modified site. Bonds and moves are net changes, since a like atom can drop into the hole. Only these products were tried.", "from_this_surface": [{"leaves_as": "Ru(g)", "its_unpaired_electrons_in_r²SCAN+rVV10": 4, "energy_eV": {"r²SCAN+rVV10": 8.39, "RPBE": 7.42, "rev-vdW-DF2": 8.75}, "methods_on_the_sign": "they agree", "bonds_cut": {"Ru–Ru": 9, "Ru–H": 1}, "atoms_tried": 1, "largest_move_of_the_rest_Å": 0.21}], "from_the_starting_surface": [{"leaves_as": "Ru(g)", "its_unpaired_electrons_in_r²SCAN+rVV10": 4, "energy_eV": {"r²SCAN+rVV10": 8.33, "RPBE": 7.4, "rev-vdW-DF2": 8.71}, "methods_on_the_sign": "they agree", "bonds_cut": {"Ru–Ru": 9}, "atoms_tried": 1, "largest_move_of_the_rest_Å": 0.05}]}, "the_modified_layer": {"about": "All in r²SCAN+rVV10, as means over each group. For the surface's own atoms, two numbers are the values before and after the modification. Bonds are judged by distance. A back bond joins two of the starting surface's atoms, other than H and terminal groups, and counts as broken once it's 25% longer or another atom has gone into it. ICOHP (more negative for a stronger covalent bond, and not a bond energy) and the bond order ICOBI come from our DFT code's own, still provisional projection, and compare only between bonds of the same elements. Bader's charges are left out where their basins are in doubt. Löwdin's depend on the projection, and show only trends.", "added_atoms": [{"atoms": "1 H, bonded to 3 Ru, in an fcc hollow", "height_over_those_Å": 1.06, "Bader_charge_e": -0.29, "Löwdin_charge_e": -0.2, "H–Ru": {"length_Å": 1.899, "ICOHP_eV": -1.59, "ICOBI": 0.23}}], "lowest_and_highest_added_atom_over_the_starting_top_Å": [1.08, 1.08], "mean_distance_to_the_nearest_like_added_atom_Å": {"H": 9.34}, "the_surface's_atoms": [{"atoms": "3 Ru, bonded to 1 H of the added atoms", "rise_Å": 0.02, "Bader_charge_e": [-0.06, 0.03], "change_of_Löwdin_charge_e": 0.05, "back_bonds_an_atom": {"before": 9.0, "kept": 9.0}, "kept_back_bonds": {"to": "Ru", "length_Å": [2.656, 2.667], "ICOHP_eV": [-1.57, -1.49], "ICOBI": [0.358, 0.335]}}], "broken_back_bonds_in_the_cell": 0}, "levels_eV": {"work_function_before_and_after": {"r²SCAN+rVV10": [5.08, 5.1], "RPBE": [4.8, 4.82], "rev-vdW-DF2": [5.23, 5.25]}, "its_change": {"r²SCAN+rVV10": 0.02, "RPBE": 0.02, "rev-vdW-DF2": 0.02}}, "other_structures": {"others_that_r²SCAN+rVV10_relaxed_to_within_0.01_to_0.2_eV_a_cell": 1, "some_with_other_sites_or_bonds (which needn't be the next lowest)": [{"r²SCAN+rVV10_energy_above_this_one_eV_a_cell": 0.08, "added_atoms": "1 H bonded to 3 Ru, in an hcp hollow. Broken bonds of the surface's own: 0."}]}, "structure": {"about": "Relaxed in r²SCAN+rVV10, in Cartesian Å, and without its 36 deepest atoms.", "cell": [[9.343, 0.0, 0.0], [-4.671, 8.091, 0.0], [0.0, 0.0, 28.0]], "added": ["H 4.67 8.09 11.52"], "others": ["Ru 0.79 1.36 10.46", "Ru 5.46 6.73 10.46", "Ru 3.10 8.09 10.46", "Ru 7.78 2.71 10.44", "Ru 3.13 0.00 10.44", "Ru 3.11 5.38 10.44", "Ru 5.45 4.05 10.44", "Ru 0.78 4.04 10.44", "Ru 3.11 2.69 10.44", "Ru 0.78 6.74 10.44", "Ru -1.56 5.40 10.44", "Ru 5.45 1.35 10.44", "Ru 3.89 6.74 8.40", "Ru -3.11 8.09 8.40", "Ru 8.56 1.35 8.40", "Ru -0.78 4.05 8.39", "Ru 3.90 1.35 8.39", "Ru 3.89 4.04 8.39", "Ru 1.56 5.39 8.39", "Ru 6.23 2.70 8.39", "Ru -0.78 6.74 8.39", "Ru 6.23 5.39 8.39", "Ru 1.55 8.09 8.38", "Ru 1.56 2.70 8.38"]}, "run_times": ["r²SCAN+rVV10 relaxation of the starting surface in our DFT code, with other functionals' single points (60 atoms): 1,466 s on 16 vCPUs (AMD EPYC).", "r²SCAN+rVV10 relaxations of a gas in our DFT code, with other functionals' single points, 3 runs (1 to 2 atoms): 29 to 407 s each on 8 vCPUs (AMD EPYC).", "relaxations with the treatment undone, on the learned potential PET-MAD-S (1.6): 22 s on 32 vCPUs (Intel Xeon).", "r²SCAN+rVV10 relaxations of the surfaces that products leave behind, in our DFT code, with other functionals' single points, 2 runs (59 to 60 atoms): 719 to 841 s each on 32 vCPUs (AMD EPYC).", "basin hopping on the learned potentials PET-MAD-XS and PET-MAD-S (1.6), 2 runs (61 atoms): 569 to 656 s each on 16 vCPUs (AMD EPYC, Intel Xeon).", "r²SCAN+rVV10 relaxations of a coverage's candidates in our DFT code, with other functionals' single points (61 atoms): 1,598 s on 32 vCPUs (AMD EPYC).", "relaxations with a learned potential, and not DFT (61 atoms): 1 s on one shared H100."]}